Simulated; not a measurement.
{"formula": "SrNbO2N", "space_group": "I4cm", "property": "spin–orbit splittings at the band edges", "method": {"name": "r²SCAN with spin–orbit coupling", "program": "dft", "known_error": "In our tests on 11 semiconductors with no atom heavier than tellurium, r²SCAN's split-off energies were typically 5% under the measured ones (in Carrier and Wei, arXiv:cond-mat/0403409), while its gaps are usually too narrow, and its spin splittings have had only one test against measurement (Sakano et al., arXiv:1205.3005)."}, "notes": ["The bands, and so the gap, were made self-consistent with spin–orbit coupling, with no atom moved.", "Coordinates of k are in the reciprocal axes of the conventional cell.", "The remaining notes are on the crystal's structure and ground state.", "The gap in r²SCAN is typically 20 to 30% too narrow, by our tests."], "caution": "The crystal's structure or ground state is in some doubt; see the notes after the results.", "structure": {"cell": {"a": 5.576, "c": 8.633}, "sites": [["Sr", "4b", 0.5, 0, 0], ["Nb", "4a", 0, 0, 0.2378], ["O", "8c", 0.2001, 0.7001, 0.2696], ["N", "4a", 0, 0, 0.0267]], "relaxed_in": "r²SCAN", "starting_structure": "a calculated one from the Alexandria database"}, "values": {"r²SCAN_gap_without_the_coupling_eV": 1.77, "r²SCAN_gap_with_the_coupling_eV": 1.75, "valence_top_at": "near k = (0.5, 0, 0)", "conduction_bottom_at": "Γ", "valence_spin_splitting_meV": 30, "conduction_spin_splitting_meV": 0, "conduction_spin_splitting_coefficient_α_eV_Å": "under 0.05"}, "measured": ["Measured on SrNbO2N (alloy, I4/mcm): band gap 1.9 eV (optical absorption edge).", "Measured on SrNbO2N (perovskite): optical gap 1.8 eV (powder, approximate value)."], "ground_state": {"method": "r²SCAN", "program": "dft", "energy_above_hull_meV_per_atom": 17, "magnetic_order": "none"}, "notes_on_the_results": {"notes": ["Without the coupling, neither edge is a threefold level that lies clear of the other bands, so no split-off energy is given.", "Spins at the valence edge: the band's two branches lie 30 meV apart. The edge is a valley away from the k-points at which time reversal makes them meet, so it has no linear coefficient.", "Spins at the conduction edge: the band's two branches lie within 1 meV of each other. Near Γ they have no splitting that is linear in k, or one with a coefficient under 0.05 eV Å. The fit gives about 0.029, which is too small to be resolved here.", "The remaining notes are on the crystal's structure and ground state.", "The crystal lies 17 meV per atom above another structure of this formula, one from OQMD in space group Ima2."]}, "run_times": {"this_property": ["r²SCAN+SOC single point with band energies (10 atoms, 75 k-points, with a search for the band edges over many further k-points): 15 s on 16 vCPUs (AMD EPYC)."]}}